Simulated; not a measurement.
{"formula": "C3H6ClN3O4", "space_group": "Cmc2_1", "property": "band gap", "method": {"name": "HSE06, without phonons or spin–orbit coupling, but for the values that name the coupling", "program": "dft"}, "notes": ["Coordinates of k are in the reciprocal axes of the conventional cell."], "values": {"band_gap_eV": 3.74, "gap_type": "indirect", "valence_top_at": "zone-boundary point k = (0, 1, 0)", "conduction_bottom_at": "zone-boundary point k = (0.5, 0.5, 0)", "least_direct_gap_eV": 3.85, "least_direct_gap_at": "zone-boundary point k = (0.5, 0.5, 0)", "band_gap_with_spin_orbit_eV": 3.73}, "structure": {"cell": {"a": 6.506, "b": 10.282, "c": 9.841}, "sites": [["C", "4a", 0, 0.247, 0], ["C", "8b", 0.1644, 0.1436, 0.0234], ["H", "4a", 0, 0.0381, 0.518], ["H", "4a", 0, 0.0424, 0.1749], ["H", "8b", 0.2346, 0.1098, 0.9295], ["H", "8b", 0.2224, 0.3336, 0.6011], ["O", "4a", 0, 0.2353, 0.766], ["O", "4a", 0, 0.4282, 0.855], ["O", "8b", 0.1668, 0.4, 0.1346], ["N", "4a", 0, 0.0507, 0.0701], ["N", "4a", 0, 0.3107, 0.8613], ["N", "4a", 0, 0.3584, 0.1006], ["Cl", "4a", 0, 0.1644, 0.359]], "relaxed_in": "r²SCAN+rVV10", "starting_structure": "a measured one from the Crystallography Open Database"}, "ground_state": {"method": "r²SCAN+rVV10", "program": "dft", "energy_above_hull_meV_per_atom": 590, "band_gap_eV": 2.62, "magnetic_order": "none"}, "notes_on_the_results": {"notes": ["The gap with spin–orbit coupling is HSE06's, less the 0.01 eV that the coupling takes from the gap in r²SCAN on this structure.", "The remaining notes are on the crystal's structure and ground state.", "Its volume ends 5% smaller than in the measured structure from which it began. The calculation leaves out thermal and zero-point expansion."]}, "run_times": {"this_property": ["HSE06 single point (34 atoms, 32 k-points): 1.9 min on 16 vCPUs (Intel Xeon).", "r²SCAN single point (34 atoms, 32 k-points): 6 s on 4 vCPUs (AMD EPYC).", "r²SCAN single point (34 atoms, 120 k-points): 10 s on 16 vCPUs (AMD EPYC).", "r²SCAN single point with band energies, 2 runs (34 atoms, 32 k-points): 10 s (bands at 22 k-points) and 15 s (bands at 57 k-points) on 16 vCPUs (AMD EPYC).", "r²SCAN single point with band energies (34 atoms, 32 k-points, bands at 9 k-points): 12 s on 4 vCPUs (AMD EPYC).", "r²SCAN+SOC single point with band energies (34 atoms, 32 k-points, with a search for the band edges): 5.2 min on 16 vCPUs (AMD EPYC).", "Together these used 2.1 vCPU-hours.", "Of these, the runs added for a study of the band edges with spin–orbit coupling used 95 vCPU-minutes."]}}